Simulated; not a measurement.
{"formula": "BaInAsO", "space_group": "Pmc2_1", "property": "band gap under pressure", "method": {"name": "r²SCAN+rVV10, from cells of slightly less and more volume with the shape and atoms relaxed, at 0 K", "program": "dft", "known_error": "In our tests of r²SCAN on nine mostly stiff crystals without moments, the gap's dE/d ln V was on average 1.0 eV from the measured one and its dE/dP 7 meV per GPa, though a soft crystal's error per GPa can be many times that."}, "notes": ["The remaining notes are on the crystal's structure and ground state.", "The gap of an oxide of Zn, Cd, In or tetravalent Sn in r²SCAN+rVV10 is often half the real one."], "caution": "Some of these results are doubtful; see the notes after them.", "values": {"gap_slope_with_pressure_meV_per_GPa": 6.3, "gap_slope_with_log_volume_eV": -0.3, "least_direct_gap_slope_with_log_volume_eV": -1.05, "hydrostatic_bulk_modulus_GPa": 47.1}, "structure": {"cell": {"a": 4.425, "b": 7.638, "c": 6.574}, "sites": [["Ba", "2a", 0, 0.237, 0], ["In", "2b", 0.5, 0.3653, 0.4239], ["As", "2a", 0, 0.1992, 0.5032], ["O", "2b", 0.5, 0.3933, 0.0884]], "relaxed_in": "r²SCAN+rVV10", "starting_structure": "a calculated one from the Open Quantum Materials Database"}, "ground_state": {"method": "r²SCAN+rVV10", "program": "dft", "energy_above_hull_meV_per_atom": 83, "band_gap_eV": 0.59, "magnetic_order": "none"}, "notes_on_the_results": {"notes": ["With 2% less and more volume (steps of 0.02 in ln V), and the shape and atoms relaxed, the pressure changes by +0.98 and −0.90 GPa, which is a bulk modulus of 47.1 GPa. Each 1% of volume changes a by 0.26%, b by 0.42% and c by 0.32%.", "The r²SCAN+rVV10 gap changes by +4 meV when squeezed and by −8 meV when stretched, so dE/d ln V is −0.30 eV and dE/dP is 6.3 meV per GPa. The two sides differ, so that slope is rough.", "The least direct gap changes by +20 meV when squeezed and by −22 meV when stretched, so its dE/d ln V is −1.05 eV and its dE/dP is 22.3 meV per GPa.", "In this method a strain lowers the structure's energy, so it is mechanically unstable, and these results are for it with its symmetry kept.", "A slope of under 1 eV in the volume is within the method's error, so even its sign is unsure."]}, "run_times": {"this_property": ["r²SCAN+rVV10 relaxation in a fixed cell, 6 runs (8 atoms, 168 k-points): from 6 s (1 step) to 27 s (4 steps) on 16 vCPUs, summing to 84 s.", "r²SCAN+rVV10 single point with band energies, 3 runs (8 atoms, 108 k-points, bands at 55 k-points): 17 to 21 s each on 4 vCPUs (AMD EPYC), summing to 57 s.", "Together these used 26 vCPU-minutes."]}}